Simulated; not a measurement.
{"material": "amorphous SiO₂/largely crystalline HfO₂ with an oxide layer of La, at 10.9×10¹⁴ cations/cm²", "family": "thinner and thicker dipole layers between amorphous silica and largely crystalline hafnia", "design": {"dopant": "La", "codopant": null, "share": 50, "cations": 12}, "added_cations_1e14_per_cm2": {"La": 10.88}, "method": "Learned potentials made this structure. NEP89 quenched the two films, and PET-MAD relaxed them, and then, with every mass set to 25 u, melted the middle of the stack at 5000 K, held it at 3200 K for 4.5 ps, cooled it to 1400 K in 9 ps and then to 100 K, and relaxed it. r²SCAN at 500 eV (PAW, Γ point, dipole correction) then relaxed it for up to 12 steps, towards 0.12 eV/Å. Atoms tagged 0 stayed where the potentials put them, and those tagged 2 moved as one body. The undoped stacks' and crystalline oxides' values were calculated beforehand in the DFT code, with the same PAW files. A threshold shift is the vacuum step of a blank, which is the same stack with a layer of HfO₂, less this stack's. The blank's layer has as many cations as this one. What HSE06 adds to the blank is taken from a blank with eight. No cell was tested for whether bonds still join the silica to the hafnia.", "check_against_measurements": "At this dose the method failed its check. With La, Al and Y, mean shifts from the blank were 0.37 V off, where predicting no shift gives 0.29, though the three came out in the measured order. From the stack with no layer, which wasn't the check's zero, they were 0.20 V off. The measured values were interpolated or scaled from other doses, and the other elements and quantities are unchecked at this one. Measured with La alone, in other stacks: −55 mV for each 10¹⁴/cm² (Suarez-Segovia et al., IEEE Electron Device Letters), and −0.35 V from a cap of unknown dose (Sato et al., VLSI Symposium 2008).", "limits": "There is no silicon channel, gate metal or fixed charge, and the layer was put at the interface by hand. The potentials have no explicit long-range electrostatics. PET-MAD's energies favour large dipoles more than r²SCAN's do, so it probably exaggerates differences between layers. The slab's free faces can set its gap. The melt's height is fixed by an assumed volume for each oxide, which the added thickness mostly repeats.", "note": "This is one small glass. Its step scatters from glass to glass by 0.6 to 1.2 V, depending on the layer, so only the mean of many is a prediction. A state's shares are as the DFT code divides it among the atoms, and another division would give other shares.", "zero_of_the_shifts": "The blank only adds HfO₂ to HfO₂, which should shift nothing, yet its vacuum step lies 0.41 ± 0.05 V from that of the stack with no layer, for an unknown cause. So the zero of these shifts is unsure by about that much, and those from the blank were mostly more negative than the measured ones.", "threshold_shift_of_all_cells_V": {"mean": -0.911, "standard_error": 0.063, "cells": 128, "mean_from_the_stack_with_no_layer": -0.501}, "r2SCAN": {"vacuum_step_hafnia_less_silica_eV": 0.055, "slab_gap_eV": 3.511, "highest_filled_state_shares": {"Si": 0.0, "O": 0.94, "Hf": 0.06, "La": 0.0}, "lowest_empty_state_shares": {"Si": 0.0, "O": 0.45, "Hf": 0.54, "La": 0.01}, "threshold_shift_V": -0.697, "largest_force_left_eV_per_angstrom": 0.08, "dopants": {"La": {"effective_coordination_number": 5.66, "oxygen_bond_angstrom": 2.453, "share_of_its_oxygens_on_Si": 0.46, "share_of_its_oxygens_on_Hf": 0.51}}, "Si_O_Si_bridges": 39, "oxygens_on_one_Si": 18, "O_O_bonds": 0}, "structure_from_the_learned_potentials": {"cell_angstrom": [10.5, 10.5, 31.0], "elements": "Si Si O O Si O Si O Si Si O O O O O O Si O O Si O O Si O O O O O Si O O O O Si O O Si Si O O Si O Si Si O O Si Si O O O O O O Si O O O O O O O Si O O Si O Si Si O O Si O O O O O O Hf O Hf O O O Hf O O O O O O O Hf O O Hf O O O Hf O Hf Hf Hf Hf O Hf O Hf Hf O Hf O O O O O Hf O O Hf Hf O O Hf Hf O O O O O O O O O Hf Hf O O O Hf O Hf Hf O O O La La O La O O La La O La O O O La La O O O La La O O La O La O O", "tags": "010100001110000111011110010011111110011000011100010101100011100111101110222111122111211111221222111121221221211221212112212121111211122211211112111111111111111111111111111111", "positions_angstrom": [[4.026, 0.804, 6.013], [0.43, 4.305, 11.201], [7.85, 9.579, 5.167], [8.01, 6.551, 9.711], [6.425, 9.243, 5.924], [7.815, 1.216, 8.38], [9.622, 6.257, 5.842], [5.628, 2.714, 8.66], [4.618, 7.31, 11.508], [2.804, 2.643, 10.368], [5.078, 4.122, 14.682], [0.784, 2.546, 5.322], [5.471, 4.987, 5.373], [0.204, 5.222, 5.141], [9.85, 6.064, 7.46], [5.88, 7.887, 10.54], [7.176, 2.483, 9.216], [1.981, 10.097, 9.605], [6.724, 6.075, 7.434], [7.185, 5.442, 8.85], [10.453, 4.438, 9.647], [2.241, 2.064, 8.993], [5.906, 5.522, 14.82], [9.876, 7.841, 5.495], [8.093, 5.905, 5.332], [7.982, 7.727, 12.111], [2.8, 4.302, 5.261], [1.184, 4.244, 7.334], [8.23, 1.723, 16.033], [7.191, 1.991, 10.749], [9.56, 2.03, 17.014], [10.361, 0.216, 11.222], [6.651, 0.099, 12.931], [4.76, 4.087, 8.931], [3.553, 4.04, 9.998], [3.598, 0.368, 7.546], [8.024, 10.09, 8.29], [1.761, 6.956, 10.45], [1.317, 5.711, 11.451], [4.524, 2.376, 5.857], [1.084, 0.961, 5.625], [5.212, 10.276, 5.54], [9.383, 9.387, 5.736], [7.513, 7.861, 10.548], [3.842, 1.842, 11.263], [3.088, 9.532, 14.764], [1.238, 4.073, 5.722], [2.177, 0.593, 8.335], [4.113, 4.438, 7.514], [7.871, 3.943, 8.825], [6.049, 7.687, 5.526], [3.32, 7.345, 10.489], [2.629, 0.649, 5.144], [7.957, 9.3, 9.791], [8.283, 6.943, 13.563], [6.734, 9.429, 7.526], [9.28, 9.691, 7.342], [1.032, 0.646, 7.213], [5.753, 5.181, 9.574], [2.259, 10.231, 12.321], [1.38, 6.491, 8.951], [10.432, 10.447, 5.043], [4.257, 4.004, 5.956], [1.739, 3.554, 16.718], [8.605, 2.366, 14.588], [1.217, 9.902, 11.085], [0.979, 8.243, 11.111], [0.467, 5.274, 8.354], [2.21, 0.212, 13.98], [7.934, 1.414, 19.771], [0.636, 10.475, 14.341], [6.55, 6.152, 5.839], [5.475, 9.913, 25.145], [7.94, 8.494, 23.802], [2.925, 10.037, 25.258], [8.046, 0.1, 16.011], [4.563, 4.277, 17.968], [8.885, 4.318, 20.822], [0.924, 2.292, 18.032], [10.448, 10.065, 25.301], [9.776, 1.49, 24.948], [2.172, 5.02, 19.716], [0.226, 8.386, 23.285], [4.071, 2.68, 21.306], [9.543, 4.828, 24.815], [9.825, 6.515, 13.651], [6.501, 5.517, 16.375], [10.081, 6.644, 19.915], [7.224, 0.066, 21.717], [0.19, 4.878, 23.111], [3.036, 6.694, 25.186], [7.964, 4.642, 23.631], [2.452, 1.422, 20.85], [0.54, 3.153, 25.094], [8.409, 6.52, 25.276], [6.696, 10.098, 23.575], [8.596, 8.472, 18.011], [2.913, 1.668, 14.231], [5.492, 5.154, 23.07], [3.949, 4.193, 19.881], [5.504, 1.438, 23.339], [4.78, 8.688, 20.939], [4.18, 8.377, 24.696], [1.869, 3.149, 23.569], [5.217, 6.264, 18.005], [2.692, 8.404, 23.282], [1.581, 10.1, 23.652], [4.903, 5.992, 20.0], [4.231, 1.19, 24.949], [9.315, 0.661, 21.039], [1.413, 6.641, 21.561], [9.602, 8.169, 24.853], [0.349, 6.58, 25.157], [5.335, 8.48, 22.911], [2.77, 4.942, 23.341], [1.062, 7.768, 15.945], [5.757, 1.881, 25.957], [7.095, 4.567, 21.568], [1.442, 3.058, 21.569], [8.627, 3.1, 25.657], [6.906, 6.469, 23.758], [0.407, 4.876, 20.863], [8.015, 1.01, 24.227], [9.395, 5.584, 16.613], [4.299, 5.078, 24.85], [8.264, 7.559, 20.008], [9.504, 9.228, 20.637], [4.52, 0.169, 20.755], [7.168, 2.789, 22.44], [3.456, 3.154, 25.019], [10.454, 1.157, 23.087], [7.498, 6.642, 21.724], [7.282, 5.639, 13.838], [5.528, 6.906, 25.132], [2.71, 1.286, 23.427], [1.663, 6.604, 23.588], [5.977, 1.704, 21.26], [1.635, 10.123, 21.539], [5.988, 4.433, 25.636], [6.175, 3.487, 20.116], [7.954, 6.995, 16.8], [6.383, 8.581, 19.819], [1.058, 8.336, 20.494], [6.817, 2.947, 24.717], [0.363, 1.262, 19.897], [7.931, 7.897, 14.866], [9.85, 3.827, 12.266], [5.564, 9.072, 14.692], [1.718, 7.446, 13.912], [6.028, 8.052, 17.084], [4.022, 2.455, 16.476], [1.568, 0.538, 17.179], [3.427, 6.852, 17.475], [8.206, 3.719, 18.503], [1.216, 5.92, 17.672], [2.811, 2.231, 19.038], [10.172, 4.34, 14.664], [1.589, 3.132, 11.334], [4.548, 8.589, 12.509], [7.433, 6.154, 18.711], [6.768, 10.276, 18.083], [8.728, 1.263, 12.47], [0.015, 3.958, 18.906], [6.974, 2.306, 16.877], [3.114, 8.416, 19.989], [3.461, 4.05, 13.045], [5.312, 0.069, 11.257], [4.791, 0.261, 17.012], [1.002, 8.471, 18.528], [3.032, 9.152, 17.486], [5.014, 6.855, 14.689], [10.327, 9.7, 16.481], [4.597, 5.875, 12.184], [1.808, 5.146, 14.184]]}, "structure_after_r2SCAN": {"cell_angstrom": [10.5, 10.5, 31.0], "elements": "Si Si O O Si O Si O Si Si O O O O O O Si O O Si O O Si O O O O O Si O O O O Si O O Si Si O O Si O Si Si O O Si Si O O O O O O Si O O O O O O O Si O O Si O Si Si O O Si O O O O O O Hf O Hf O O O Hf O O O O O O O Hf O O Hf O O O Hf O Hf Hf Hf Hf O Hf O Hf Hf O Hf O O O O O Hf O O Hf Hf O O Hf Hf O O O O O O O O O Hf Hf O O O Hf O Hf Hf O O O La La O La O O La La O La O O O La La O O O La La O O La O La O O", "tags": "010100001110000111011110010011111110011000011100010101100011100111101110222111122111211111221222111121221221211221212112212121111211122211211112111111111111111111111111111111", "positions_angstrom": [[4.026, 0.804, 6.013], [0.494, 4.352, 11.177], [7.85, 9.579, 5.167], [8.022, 6.572, 9.679], [6.425, 9.243, 5.924], [7.815, 1.216, 8.38], [9.622, 6.257, 5.842], [5.628, 2.714, 8.66], [4.618, 7.519, 11.376], [2.825, 2.625, 10.356], [5.048, 4.48, 14.61], [0.784, 2.546, 5.322], [5.471, 4.987, 5.373], [0.204, 5.222, 5.141], [9.85, 6.064, 7.46], [5.885, 7.989, 10.382], [7.208, 2.524, 9.173], [1.928, 10.088, 9.565], [6.724, 6.075, 7.434], [7.2, 5.451, 8.839], [10.459, 4.447, 9.641], [2.241, 2.072, 8.975], [5.879, 5.877, 14.717], [9.876, 7.841, 5.495], [8.093, 5.905, 5.332], [7.968, 7.889, 11.999], [2.8, 4.302, 5.261], [1.184, 4.244, 7.334], [8.168, 2.326, 15.856], [7.272, 2.11, 10.715], [9.51, 2.735, 16.773], [10.229, 0.24, 11.073], [6.718, 0.284, 12.866], [4.772, 4.091, 8.931], [3.577, 4.037, 10.01], [3.598, 0.368, 7.546], [8.024, 10.09, 8.29], [1.771, 7.025, 10.383], [1.407, 5.745, 11.364], [4.524, 2.376, 5.857], [1.084, 0.961, 5.625], [5.212, 10.276, 5.54], [9.383, 9.387, 5.736], [7.509, 7.905, 10.46], [3.875, 1.759, 11.154], [2.893, 10.006, 14.688], [1.238, 4.073, 5.722], [2.177, 0.593, 8.335], [4.113, 4.438, 7.514], [7.897, 3.965, 8.735], [6.049, 7.687, 5.526], [3.317, 7.446, 10.365], [2.629, 0.649, 5.144], [7.985, 9.328, 9.747], [8.28, 7.197, 13.468], [6.734, 9.429, 7.526], [9.28, 9.691, 7.342], [1.032, 0.646, 7.213], [5.78, 5.171, 9.569], [2.059, 10.389, 12.283], [1.366, 6.527, 8.9], [10.432, 10.447, 5.043], [4.257, 4.004, 5.956], [1.528, 4.217, 16.503], [8.471, 2.94, 14.404], [1.11, 9.969, 11.015], [0.976, 8.287, 11.091], [0.467, 5.274, 8.354], [2.069, 0.664, 13.818], [7.9, 2.116, 19.509], [0.456, 11.188, 14.142], [6.55, 6.152, 5.839], [5.35, 10.686, 24.918], [7.816, 9.267, 23.575], [2.8, 10.81, 25.031], [8.073, 0.695, 15.82], [4.365, 4.948, 17.705], [8.742, 5.112, 20.611], [0.797, 2.952, 17.872], [10.323, 10.837, 25.074], [9.652, 2.263, 24.721], [2.056, 5.762, 19.523], [0.097, 9.15, 23.058], [3.947, 3.44, 21.11], [9.419, 5.6, 24.588], [9.818, 6.763, 13.539], [6.473, 5.998, 16.272], [10.001, 7.37, 19.657], [7.099, 0.838, 21.486], [0.068, 5.63, 22.888], [2.912, 7.467, 24.959], [7.84, 5.415, 23.404], [2.342, 2.153, 20.661], [0.416, 3.926, 24.868], [8.285, 7.292, 25.049], [6.572, 10.871, 23.348], [8.538, 9.087, 17.776], [2.821, 2.104, 14.009], [5.359, 5.931, 22.837], [3.808, 4.894, 19.637], [5.38, 2.211, 23.112], [4.698, 9.46, 20.718], [4.055, 9.149, 24.47], [1.745, 3.922, 23.342], [5.094, 6.891, 17.717], [2.568, 9.176, 23.055], [1.456, 10.873, 23.425], [4.805, 6.67, 19.71], [4.107, 1.963, 24.722], [9.208, 1.373, 20.822], [1.279, 7.388, 21.347], [9.477, 8.942, 24.626], [0.225, 7.352, 24.93], [5.207, 9.266, 22.683], [2.645, 5.714, 23.114], [0.738, 8.258, 15.703], [5.633, 2.653, 25.73], [6.936, 5.348, 21.308], [1.322, 3.801, 21.35], [8.502, 3.872, 25.43], [6.781, 7.241, 23.532], [0.274, 5.598, 20.663], [7.891, 1.782, 24.0], [9.283, 6.07, 16.506], [4.174, 5.85, 24.624], [8.177, 8.26, 19.777], [9.391, 9.945, 20.409], [4.395, 0.926, 20.522], [7.014, 3.582, 22.2], [3.331, 3.927, 24.793], [10.324, 1.913, 22.856], [7.358, 7.418, 21.495], [7.246, 5.94, 13.755], [5.404, 7.679, 24.906], [2.585, 2.058, 23.201], [1.538, 7.377, 23.361], [5.841, 2.474, 21.04], [1.53, 10.855, 21.327], [5.863, 5.206, 25.41], [6.056, 4.199, 19.859], [7.918, 7.55, 16.628], [6.288, 9.322, 19.582], [0.952, 9.067, 20.277], [6.692, 3.72, 24.49], [0.291, 1.944, 19.704], [7.904, 8.275, 14.66], [9.935, 3.957, 12.278], [5.495, 9.417, 14.522], [1.698, 7.81, 13.793], [5.997, 8.634, 16.8], [3.838, 3.025, 16.336], [1.553, 1.259, 16.968], [3.324, 7.563, 17.192], [8.093, 4.414, 18.267], [1.088, 6.592, 17.497], [2.708, 2.971, 18.838], [10.255, 4.666, 14.663], [1.623, 3.151, 11.313], [4.515, 8.849, 12.305], [7.323, 6.827, 18.542], [6.743, 10.96, 17.862], [8.852, 1.484, 12.547], [-0.077, 4.606, 18.77], [6.916, 2.853, 16.731], [3.023, 9.131, 19.813], [3.465, 4.363, 12.9], [5.557, 0.223, 11.069], [4.719, 0.911, 16.896], [0.916, 9.222, 18.313], [3.003, 9.857, 17.358], [4.965, 7.197, 14.574], [10.3, 10.286, 16.333], [4.687, 6.113, 12.088], [1.911, 5.563, 14.055]]}, "run_times": ["melt and quench of 2 cells with the learned potential PET-MAD, 64 runs (174 atoms): 2,395 to 6,739 s each on 4 vCPUs (AMD EPYC, Intel Xeon).", "r²SCAN relaxation, 128 runs (174 atoms): 139 to 1,175 s each on 16 vCPUs (AMD EPYC, Intel Xeon).", "HSE06 single point, 4 runs (174 atoms): 492 to 1,382 s each on 16 vCPUs (AMD EPYC, Intel Xeon)."]}